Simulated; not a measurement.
{"formula": "InGa6Sn2", "space_group": "C2/m", "property": "relaxed structure and formation energy", "method": {"name": "r²SCAN", "program": "dft", "known_error": "On alloys and other crystals with few anions or none in our tests, it missed measured formation enthalpies by 0.05 eV per atom and volumes by 1.5% on average. Its competing phases and elements may have used any of our builds. Put on one zero, their energies agreed within 0.13 meV per atom in nine of ten, but about one magnetic run in fifty ended in another state."}, "notes": ["The values with spin–orbit coupling rest on a further run, with no atom moved. All the others leave it out.", "The hull is built from a list of measured and predicted phases of these elements, in the same method. Most of those were relaxed by a learned potential and then loosely by DFT, which in a few left the potential's cell as it was.", "The states at the Fermi level are averaged over about 0.1 eV.", "A label such as Ga1 counts that element's sites, in the structure's order.", "The formation energy is relative to tetragonal In, α-Ga and grey Sn.", "Our list of phases has no other structure of this formula, so none was compared.", "r²SCAN puts grey tin, the reference for Sn, about 0.1 eV per atom too far below white tin, the metal (against the real difference in Mehl et al., arXiv:2010.07168). So a metal's formation energy can be about 0.1 eV too high for each Sn atom, as our fit to measured intermetallics also finds, with a wide scatter. That changes its energy above the hull only where elemental Sn is a competing phase."], "caution": "Some of these results are doubtful; see the notes after them.", "values": {"formation_energy_eV_per_atom": 0.131, "energy_above_hull_meV_per_atom": 131, "cohesive_energy_eV_per_atom": 2.75, "band_gap_eV": 0.0, "states_at_fermi_level_per_eV_per_atom": 0.36, "unenhanced_sommerfeld_coefficient_mJ_per_K2_per_mol_of_atoms": 0.84, "density_g_per_cm3": 6.17, "volume_Å3_per_atom": 23.03, "magnetic_order": "none", "formation_energy_with_spin_orbit_eV_per_atom": 0.132, "band_gap_with_spin_orbit_eV": 0.0, "states_at_fermi_level_with_spin_orbit_per_eV_per_atom": 0.36, "dimensions_of_bonding": 3, "is_polar": false, "nearest_neighbours_Å": {"Ga–Ga": 2.54, "Ga–Sn": 2.78, "In–Ga": 2.86}, "neighbours": {"In": "8 Ga (4 at 2.86 and 4 at 3.15 Å)", "Ga1": "3 Ga (2 at 2.64 and 1 at 2.78 Å), 2 Sn at 2.92 Å and 2 In at 3.15 Å", "Ga2": "3 Ga (1 at 2.54, 1 at 2.64 and 1 at 2.69 Å), 2 Sn at 2.78 and 2.96 Å and 1 In at 2.86 Å", "Sn": "6 Ga (2 at 2.78, 2 at 2.92 and 2 at 2.96 Å)"}, "shortest_distances_of_other_pairs_Å": {"Sn–Sn": 3.84, "In–Sn": 3.94}, "lowest_mixture_of_other_formulas": [{"formula": "Ga", "share_of_atoms": 0.667}, {"formula": "Sn", "share_of_atoms": 0.222}, {"formula": "In", "share_of_atoms": 0.111}], "energy_above_that_mixture_meV_per_atom": 131}, "structure": {"cell": {"a": 12.677, "b": 6.879, "c": 4.793, "beta": 82.56}, "sites": [["In", "2a", 0, 0, 0], ["Ga", "4h", 0, 0.2978, 0.5], ["Ga", "8j", 0.1777, 0.1955, 0.6925], ["Sn", "4i", 0.3548, 0, 0.9261]], "relaxed_in": "r²SCAN", "before_relaxation": {"source": "a calculated one from the Alexandria database", "space_group": "C2/m", "cell": {"a": 13.958, "b": 7.292, "c": 4.111, "beta": 93.3}, "sites": [["In", "2a", 0, 0, 0], ["Ga", "4h", 0, 0.3023, 0.5], ["Ga", "8j", 0.1843, 0.1815, 0.6801], ["Sn", "4i", 0.3737, 0, 0.9498]]}}, "notes_on_the_results": {"notes": ["DFT reaches this structure both by itself and after a learned potential has taken the relaxation's first steps. No distortion of lower symmetry was looked for, except any that an order of spins or orbitals brings, so the crystal may be unstable against one.", "The crystal's relaxation moved far from the starting structure.", "No moments survive from a start with parallel spins."]}, "run_times": {"relaxation_and_ground_state": ["The learned potential PET-MAD, first guess at the structure, which DFT may not use (9 atoms): 10 s on 4 vCPUs (AMD EPYC).", "r²SCAN single point, 3 runs (9 atoms): from 16 s (48 k-points, spin-polarised) to 20 s (175 k-points, light settings) on 4 vCPUs (Intel Xeon), summing to 52 s.", "r²SCAN single point, 2 runs (9 atoms): 7 s (175 k-points, spin-polarised, light settings) and 9 s (480 k-points) on 16 vCPUs.", "r²SCAN relaxation, 3 runs (9 atoms): from 9 s (80 k-points, 7 steps) to 34 s (480 k-points, 6 steps) on 16 vCPUs, summing to 53 s.", "r²SCAN relaxation (9 atoms, 72 k-points, 5 steps): 33 s on 4 vCPUs (Intel Xeon).", "r²SCAN single point with band energies (9 atoms, 216 k-points, bands at 310 k-points): 14 s on 16 vCPUs (AMD EPYC).", "r²SCAN single point with density of states (9 atoms, 90 k-points, 720-point k-mesh for the density of states): 19 s on 16 vCPUs (Intel Xeon).", "r²SCAN+SOC single point with density of states (9 atoms, 90 k-points, 720-point k-mesh for the density of states): 53 s on 16 vCPUs (Intel Xeon).", "Together these used 48 vCPU-minutes."]}}